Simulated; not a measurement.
{"formula": "TlBr", "space_group": "Pm-3m", "property": "the band gap in LAK, TASK, mTASK or HLE17, semilocal stand-ins for a hybrid", "method": {"name": "a meta-GGA made for gaps, starting from the crystal as relaxed in r²SCAN+rVV10", "program": "VASP 6.6.1", "settings": {"functional": "LAK"}, "run_in": "LAK", "in_general": "Each meta-GGA is self-consistent on the ground state's structure and magnetic order, without spin–orbit coupling. In our tests against measured gaps, mean errors for s–p semiconductors and wide-gap insulators were: TASK +0.1 and −0.5 eV, mTASK +0.4 and +0.5, LAK −0.2 and −2.4, HLE17 −0.3 and −1.7, and r²SCAN −0.6 and −2.5. All were low for oxides with empty d shells, and TASK averaged −0.7 in oxides and fluorides. VASP gives the levels, and our own scripts find the band edges. Any check in GPAW calls Libxc through a wrapper of our own for LAK and HLE17, and makes some of its PAW files afresh."}, "structure": {"cell": {"a": 3.946}, "sites": [["Tl", "1a", 0, 0, 0], ["Br", "1b", 0.5, 0.5, 0.5]], "relaxed_in": "r²SCAN+rVV10", "starting_structure": "a measured one from the Crystallography Open Database"}, "values": {"band_gap_in_LAK_in_eV": 2.52, "excess_of_the_least_direct_gap_over_the_band_gap_in_LAK_in_eV": 0}, "notes_on_the_results": {"notes": ["Band gap in LAK, by VASP, on the structure that r²SCAN+rVV10 gave: 2.52 eV, direct, at X.", "Band gap in r²SCAN+rVV10 itself, by our DFT code in the ground state: 2.18 eV, direct, at X."]}, "run_times": {"this_calculation": ["VASP, LAK ground state and band-edge search (2 atoms, 128 k-points): 33 s on 16 vCPUs (AMD EPYC)."]}}